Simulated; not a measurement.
{"formula": "SrCN2", "space_group": "R-3m", "property": "the gap, split-off energies, and Rashba and valley splittings of an insulator", "method": {"name": "a study of the band edges with spin–orbit coupling, starting from the crystal as relaxed in r²SCAN", "program": "dft", "settings": {"functional": "r2SCAN"}, "run_in": "r²SCAN with spin–orbit coupling", "as_run": ["The DFT code calculated the crystal again in r²SCAN with spin–orbit coupling, self-consistently and with no atom moved."], "in_general": "The DFT code finds the band edges self-consistently with spin–orbit coupling, on the ground state's structure. A Rashba or other linear coefficient is half the slope at which the spins' branches part, from where time reversal joins them. In r²SCAN, split-off energies lie typically 5% under the measurements in Carrier and Wei (arXiv:cond-mat/0403409). One giant Rashba splitting matches Sakano's photoemission (arXiv:1205.3005). The gaps are too narrow. The DFT code gives the levels and spins. Our own scripts take their differences and slopes, and take the crystal field out of a split-off energy by Hopfield's model."}, "notes": ["The DFT code calculated the crystal again in r²SCAN with spin–orbit coupling, self-consistently and with no atom moved.", "The crystal has an inversion, which with time reversal keeps every level twofold, so no band's spins are split."], "structure": {"cell": {"a": 3.973, "c": 15.095}, "sites": [["Sr", "3a", 0, 0, 0], ["C", "3b", 0, 0, 0.5], ["N", "6c", 0, 0, 0.4185]], "relaxed_in": "r²SCAN", "starting_structure": "a measured one from the Crystallography Open Database"}, "values": {"band_gap_with_spin–orbit_coupling_in_r²SCAN_in_eV": 3.53, "split-off_energy_of_the_valence_edge_in_r²SCAN_in_eV": null, "spin_splitting_at_the_valence_edge_in_r²SCAN_in_meV": 0, "linear_coefficient_of_the_valence_edge's_spin_splitting_in_r²SCAN_in_eV_Å": 0, "share_of_Rashba's_pattern_in_the_valence_edge's_spins_in_r²SCAN_in_%": 0, "share_of_the_valence_edge's_spins_on_one_axis_in_r²SCAN_in_%": null, "overall_share_of_the_valence_edge's_spins_on_one_axis_in_r²SCAN_in_%": null, "split-off_energy_of_the_conduction_edge_in_r²SCAN_in_eV": null, "spin_splitting_at_the_conduction_edge_in_r²SCAN_in_meV": 0, "linear_coefficient_of_the_conduction_edge's_spin_splitting_in_r²SCAN_in_eV_Å": 0, "share_of_Rashba's_pattern_in_the_conduction_edge's_spins_in_r²SCAN_in_%": 0, "share_of_the_conduction_edge's_spins_on_one_axis_in_r²SCAN_in_%": null, "overall_share_of_the_conduction_edge's_spins_on_one_axis_in_r²SCAN_in_%": null, "valley_splitting_of_the_valence_edge_in_r²SCAN_in_meV": 0}, "notes_on_the_results": {"notes": ["Band gap with the coupling: 3.53 eV, indirect, from the zone-boundary point k = (0, 0, 1.5) to Γ, against 3.55 eV without it. Here k is in the reciprocal axes of the conventional cell.", "Without the coupling, neither edge is a threefold level that lies clear of the other bands, so no split-off energy is given."]}, "run_times": {"this_calculation": ["r²SCAN+SOC single point with band energies (4 atoms, 196 k-points, with a search for the band edges over many further k-points): 5 s on 4 vCPUs (AMD EPYC)."]}}